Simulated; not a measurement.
{"formula": "KSeCN", "space_group": "P2_1/c", "property": "orbital make-up of the electronic states", "method": {"name": "r²SCAN+rVV10, with Löwdin's projections of the states", "program": "our DFT code", "known_error": "In our tests on 61 crystals, our DFT code and VASP agreed within 0.05 eV on a centre and 1 point on a share nine times in ten, but another choice of orbitals often changes a share by 10 to 60% of itself, and typically moves a centre by 0.1 eV, or by 0.3 for an early metal's d and 0.7 for a metal's p."}, "notes": ["Our DFT code projects the states on free atoms' orbitals, made orthogonal by Löwdin's method, and our own script averages over energy, so counts and shares are approximate.", "A shell's centre is the mean energy of the middle 80% of its filled states, over all its element's atoms, and its marks are the means around their 10% and 90% points. Its count includes its share of the bonds, so a formally empty shell has one too.", "What a shell has below the lowest energy that is counted, as in the 2s bands of N, O and F, is left out, so its count can be short.", "Energies are from the valence-band top, and states are counted down to −12 eV, or −17 for K 3p. A shell may have gaps between its marks, so its centre is a mean and needn't be a level. Weight in a distant band can pull a mark far out, and the centre too.", "The shares of the highest filled and the lowest empty state are means over any states that are degenerate with them. Those within 0.3 eV can differ, since a flatter band nearby can outweigh that state.", "The rest of the states lies in shells that aren't named, such as most elements' outer s, or in no orbital, as between the atoms. At the lowest empty state it is so large that the named shells are a poor description. Most metals' empty p shells aren't projected on, so their neighbours' counts and shares take in part of that weight.", "These states are calculated without spin–orbit coupling, which would split Se 4p.", "The remaining notes are on the crystal's structure and ground state.", "The gap in r²SCAN+rVV10 is typically 20 to 30% too narrow, by our tests."], "structure": {"cell": {"a": 4.46, "b": 7.535, "c": 11.351, "beta": 102.85}, "sites": [["K", "4e", 0.1232, 0.2003, 0.4039], ["C", "4e", 0.3447, 0.7153, 0.3807], ["N", "4e", 0.2536, 0.6673, 0.9312], ["Se", "4e", 0.4863, 0.5393, 0.3024]], "relaxed_in": "r²SCAN+rVV10", "starting_structure": "a calculated one from the Materials Project"}, "values": {"filled_shells": {"K 3p": {"electrons_per_atom": 6.0, "centre_eV": -12.47, "lower_mark_eV": -12.5, "upper_mark_eV": -12.4}, "C 2p": {"electrons_per_atom": 2.2, "centre_eV": -3.91, "lower_mark_eV": -5.0, "upper_mark_eV": -3.6}, "N 2p": {"electrons_per_atom": 3.7, "centre_eV": -3.43, "lower_mark_eV": -4.7, "upper_mark_eV": -0.5}, "Se 4p": {"electrons_per_atom": 4.4, "centre_eV": -1.47, "lower_mark_eV": -5.7, "upper_mark_eV": -0.2}}, "shares_within_0.3_eV_of_the_valence_band_top_percent": {"Se 4p": 79, "N 2p": 19, "the rest": 2}, "shares_within_0.3_eV_of_the_conduction_band_bottom_percent": {"C 2p": 33, "N 2p": 23, "Se 4p": 7, "the rest": 37}, "shares_of_the_highest_filled_state_percent": {"Se 4p": 82, "N 2p": 17, "the rest": 1}, "shares_of_the_lowest_empty_state_percent": {"Se 4p": 7, "C 2p": 5, "N 2p": 3, "the rest": 85}}, "ground_state": {"method": "r²SCAN+rVV10", "program": "our DFT code", "energy_above_hull_meV_per_atom": 153, "magnetic_order": "none"}, "notes_on_the_results": {"notes": ["The highest energy at which K 3p holds most of the states is −12.35 eV, and the next band begins 5.95 eV above that."]}, "run_times": {"this_property": ["Our DFT code, r²SCAN+rVV10 single point with density of states (16 atoms, 72 k-points, 520-point k-mesh for the density of states): 38 s on 16 vCPUs (AMD EPYC)."]}}